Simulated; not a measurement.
{"material": "amorphous SiO₂/largely crystalline HfO₂ with an oxide layer of 50% B and 50% Bi", "family": "dipole layers between amorphous silica and largely crystalline hafnia", "design": {"dopant": "Bi", "codopant": "B", "share": 50}, "added_cations_1e14_per_cm2": {"B": 3.63, "Bi": 3.63}, "method": "Learned potentials made this structure. NEP89 quenched the two films, and PET-MAD relaxed them, and then, with every mass set to 25 u, melted the middle of the stack at 5000 K, held it at 3200 K for 4.5 ps, cooled it to 1400 K in 9 ps and then to 100 K, and relaxed it. r²SCAN at 500 eV (PAW, Γ point, dipole correction) then relaxed it for up to 12 steps, towards 0.12 eV/Å. Atoms tagged 0 stayed where the potentials put them, and those tagged 2 moved as one body. The undoped stacks' and crystalline oxides' values were calculated beforehand in the DFT code, with the same PAW files. A threshold shift is the vacuum step of a blank, which is the same stack with a layer of HfO₂, less this stack's.", "check_against_measurements": "This method missed its check: for six elements, differences between mean shifts were 0.32 V off, where 0.25 was allowed and predicting no change gives 0.44. That supports a large change's direction, and not its size. The other quantities are unchecked. No measured shift was compared for B. No measured shift was compared for Bi.", "limits": "There is no silicon channel, gate metal or fixed charge, and the layer was put at the interface by hand. The potentials have no explicit long-range electrostatics. PET-MAD's energies favour large dipoles more than r²SCAN's do, so it probably exaggerates differences between layers. The slab's free faces can set its gap. The melt's height is fixed by an assumed volume for each oxide, which the added thickness mostly repeats.", "note": "This is one small glass. Its step scatters from glass to glass by 0.6 to 1.2 V, depending on the layer, so only the mean of many is a prediction. A state's shares are as the DFT code divides it among the atoms, and another division would give other shares.", "zero_of_the_shifts": "The blank only adds HfO₂ to HfO₂, which should shift nothing, yet its vacuum step lies 0.26 ± 0.05 V from that of the stack with no layer, for an unknown cause. So the zero of these shifts is unsure by about that much, and those from the blank were mostly more negative than the measured ones.", "threshold_shift_of_all_cells_V": {"mean": -0.601, "standard_error": 0.066, "cells": 128, "mean_from_the_stack_with_no_layer": -0.336}, "r2SCAN": {"vacuum_step_hafnia_less_silica_eV": -0.188, "slab_gap_eV": 3.401, "highest_filled_state_shares": {"O": 0.94, "Si": 0.0, "Hf": 0.04, "B": 0.01, "Bi": 0.0}, "lowest_empty_state_shares": {"O": 0.44, "Si": 0.02, "Hf": 0.01, "B": 0.03, "Bi": 0.5}, "threshold_shift_V": -1.305, "largest_force_left_eV_per_angstrom": 0.118, "dopants": {"B": {"effective_coordination_number": 2.97, "oxygen_bond_angstrom": 1.377, "share_of_its_oxygens_on_Si": 0.18, "share_of_its_oxygens_on_Hf": 0.55}, "Bi": {"effective_coordination_number": 3.47, "oxygen_bond_angstrom": 2.181, "share_of_its_oxygens_on_Si": 0.43, "share_of_its_oxygens_on_Hf": 0.5}}, "Si_O_Si_bridges": 44, "oxygens_on_one_Si": 8, "O_O_bonds": 0}, "HSE06_on_that_structure": {"vacuum_step_hafnia_less_silica_eV": -0.235, "slab_gap_eV": 4.431}, "structure_from_the_learned_potentials": {"cell_angstrom": [10.5, 10.5, 29.0], "elements": "O Si Si O O Si Si O O Si O O Si O O O O O Si O O O O O O O O O Si O O Si O O O Si Si O O O Si O O O Si O O Si O O Si Si Si O Si O O O O Si O O Si Si Si O Si Si O O O O Hf Hf O Hf Hf O O O Hf Hf O O O O O O O O O O Hf O O O Hf Hf Hf O O O O O O Hf O Hf O O O O O O O O O Hf Hf Hf O O O Hf O O O Hf O O Hf Hf Hf O O Hf O O Hf O O Hf O Hf O B O Bi O O O O B Bi O B B O Bi O O O O Bi", "tags": "10001011111010010011000010101010111011110000100001011100011010100010011012111211221212221212222112122111222112121122222121111112121121222211112211111111111111111111", "positions_angstrom": [[10.062, 10.458, 9.999], [2.773, 7.508, 6.021], [5.548, 6.995, 6.825], [3.584, 1.217, 7.766], [2.355, 1.787, 10.054], [3.217, 6.475, 8.532], [0.005, 4.954, 10.503], [3.243, 0.141, 12.765], [3.853, 10.216, 10.121], [8.656, 0.157, 10.84], [8.483, 2.463, 9.076], [2.497, 7.604, 7.621], [3.64, 9.555, 11.622], [8.548, 8.969, 5.863], [0.393, 4.509, 6.6], [9.6, 8.476, 14.636], [6.854, 7.806, 7.337], [10.115, 5.268, 8.963], [3.686, 1.179, 9.382], [2.356, 8.532, 11.723], [9.142, 8.653, 8.434], [6.147, 5.694, 6.064], [2.276, 0.732, 5.634], [8.913, 0.657, 7.4], [3.281, 5.845, 12.707], [10.33, 0.14, 5.256], [0.856, 10.003, 13.941], [8.212, 4.478, 7.307], [1.888, 0.681, 13.504], [4.796, 1.503, 5.484], [1.164, 3.885, 10.745], [2.027, 4.667, 6.554], [2.878, 6.694, 10.067], [1.197, 1.719, 12.441], [8.54, 1.673, 11.49], [0.05, 9.358, 8.854], [5.448, 3.654, 9.557], [4.943, 2.128, 9.747], [8.258, 9.442, 11.819], [5.572, 4.589, 12.739], [6.69, 4.342, 6.764], [7.545, 0.778, 5.14], [4.416, 7.71, 5.869], [2.776, 3.269, 6.144], [1.997, 2.655, 11.371], [5.593, 3.934, 7.907], [2.401, 5.958, 5.586], [9.656, 5.201, 7.415], [9.346, 6.672, 6.804], [3.291, 3.247, 12.142], [8.824, 0.057, 5.868], [4.12, 4.651, 12.017], [1.639, 7.444, 10.773], [0.883, 8.27, 9.642], [1.202, 10.078, 5.961], [2.55, 5.073, 8.042], [4.798, 6.534, 8.186], [0.491, 6.343, 11.27], [4.478, 4.686, 10.369], [6.364, 1.635, 5.897], [6.814, 3.717, 10.428], [6.475, 1.238, 7.479], [8.258, 3.026, 10.597], [3.366, 1.736, 6.251], [7.773, 1.135, 8.463], [0.888, 9.844, 7.552], [6.423, 5.612, 13.68], [8.456, 7.984, 7.129], [6.737, 3.186, 5.652], [8.543, 9.088, 17.751], [7.458, 0.131, 9.681], [1.851, 8.677, 5.368], [4.552, 3.49, 19.629], [4.591, 2.197, 23.434], [6.552, 2.607, 16.489], [7.944, 8.616, 19.745], [1.195, 8.636, 19.672], [2.84, 1.048, 23.858], [4.276, 2.288, 17.983], [6.76, 10.186, 16.587], [2.838, 10.114, 22.331], [6.343, 10.113, 22.329], [7.651, 4.801, 14.355], [4.59, 3.45, 21.852], [5.007, 8.807, 12.056], [6.343, 8.74, 23.799], [9.841, 8.739, 23.81], [8.102, 8.702, 21.848], [6.408, 8.215, 17.965], [2.838, 6.301, 23.859], [6.397, 9.912, 20.232], [4.591, 0.725, 22.043], [9.838, 4.859, 22.335], [8.09, 5.978, 22.039], [6.342, 1.048, 23.857], [0.671, 6.974, 18.643], [8.173, 2.756, 19.802], [4.59, 7.447, 23.431], [2.602, 5.9, 18.185], [1.082, 8.701, 21.848], [8.093, 3.452, 21.85], [8.436, 6.71, 19.4], [2.737, 2.146, 19.95], [6.43, 4.611, 20.135], [1.09, 0.729, 22.042], [2.837, 4.861, 22.337], [4.589, 5.975, 22.044], [1.076, 3.332, 19.785], [4.524, 10.236, 18.205], [6.342, 3.489, 23.805], [2.814, 6.297, 16.295], [8.093, 0.728, 22.039], [8.59, 3.741, 18.172], [9.819, 9.442, 20.151], [1.089, 3.45, 21.855], [2.836, 8.741, 23.799], [6.34, 6.3, 23.858], [8.093, 2.195, 23.433], [6.34, 4.862, 22.334], [6.058, 1.202, 17.796], [4.592, 8.7, 21.848], [6.175, 2.205, 19.668], [6.063, 7.35, 20.182], [6.429, 6.074, 18.703], [9.578, 2.858, 15.83], [10.18, 1.904, 19.498], [3.12, 7.579, 19.186], [8.092, 7.447, 23.43], [5.471, 6.245, 14.805], [9.836, 3.487, 23.809], [9.663, 5.559, 18.325], [2.859, 0.804, 18.495], [1.087, 7.448, 23.432], [2.788, 4.71, 20.148], [9.837, 6.296, 23.86], [9.841, 10.109, 22.333], [9.84, 1.044, 23.86], [1.088, 5.976, 22.044], [4.72, 8.802, 19.691], [9.869, 4.547, 20.209], [1.212, 9.99, 18.236], [7.877, 3.948, 16.175], [2.84, 3.49, 23.81], [1.09, 2.194, 23.437], [4.609, 5.169, 18.326], [0.045, 3.816, 15.777], [7.21, 6.785, 12.797], [3.553, 7.112, 14.508], [7.973, 1.07, 18.635], [2.34, 1.43, 14.857], [1.043, 4.49, 18.147], [1.128, 7.578, 14.004], [1.798, 2.237, 15.829], [9.74, 6.434, 14.068], [2.874, 9.896, 20.221], [7.214, 9.146, 17.282], [0.392, 8.736, 14.208], [1.329, 3.498, 15.471], [9.794, 0.577, 17.625], [10.077, 5.152, 15.965], [1.698, 1.801, 17.104], [9.182, 4.256, 11.144], [7.726, 5.749, 17.147], [6.773, 8.057, 11.196]]}, "structure_after_r2SCAN": {"cell_angstrom": [10.5, 10.5, 29.0], "elements": "O Si Si O O Si Si O O Si O O Si O O O O O Si O O O O O O O O O Si O O Si O O O Si Si O O O Si O O O Si O O Si O O Si Si Si O Si O O O O Si O O Si Si Si O Si Si O O O O Hf Hf O Hf Hf O O O Hf Hf O O O O O O O O O O Hf O O O Hf Hf Hf O O O O O O Hf O Hf O O O O O O O O O Hf Hf Hf O O O Hf O O O Hf O O Hf Hf Hf O O Hf O O Hf O O Hf O Hf O B O Bi O O O O B Bi O B B O Bi O O O O Bi", "tags": "10001011111010010011000010101010111011110000100001011100011010100010011012111211221212221212222112122111222112121122222121111112121121222211112211111111111111111111", "positions_angstrom": [[10.073, 10.482, 9.976], [2.773, 7.508, 6.021], [5.548, 6.995, 6.825], [3.584, 1.217, 7.766], [2.376, 1.803, 10.04], [3.217, 6.475, 8.532], [0.016, 4.957, 10.498], [3.313, 0.2, 12.662], [3.872, 10.21, 10.038], [8.672, 0.167, 10.833], [8.484, 2.459, 9.073], [2.497, 7.604, 7.621], [3.672, 9.581, 11.55], [8.548, 8.969, 5.863], [0.393, 4.509, 6.6], [9.705, 8.614, 14.629], [6.854, 7.806, 7.337], [10.115, 5.268, 8.963], [3.705, 1.194, 9.374], [2.377, 8.582, 11.672], [9.142, 8.653, 8.434], [6.147, 5.694, 6.064], [2.276, 0.732, 5.634], [8.913, 0.657, 7.4], [3.302, 5.91, 12.603], [10.33, 0.14, 5.256], [0.995, 10.103, 13.979], [8.212, 4.478, 7.307], [2.006, 0.756, 13.464], [4.796, 1.503, 5.484], [1.187, 3.902, 10.704], [2.027, 4.667, 6.554], [2.88, 6.712, 10.055], [1.233, 1.757, 12.421], [8.53, 1.674, 11.484], [0.05, 9.358, 8.854], [5.458, 3.658, 9.551], [4.969, 2.127, 9.746], [8.284, 9.42, 11.766], [5.581, 4.6, 12.668], [6.69, 4.342, 6.764], [7.545, 0.778, 5.14], [4.416, 7.71, 5.869], [2.776, 3.269, 6.144], [2.023, 2.687, 11.348], [5.593, 3.934, 7.907], [2.401, 5.958, 5.586], [9.656, 5.201, 7.415], [9.346, 6.672, 6.804], [3.313, 3.287, 12.107], [8.824, 0.057, 5.868], [4.13, 4.69, 11.965], [1.652, 7.457, 10.777], [0.866, 8.264, 9.646], [1.202, 10.078, 5.961], [2.55, 5.073, 8.042], [4.798, 6.534, 8.186], [0.51, 6.344, 11.26], [4.476, 4.702, 10.312], [6.364, 1.635, 5.897], [6.832, 3.739, 10.405], [6.475, 1.238, 7.479], [8.264, 3.03, 10.596], [3.366, 1.736, 6.251], [7.773, 1.135, 8.463], [0.888, 9.844, 7.552], [6.474, 5.691, 13.482], [8.456, 7.984, 7.129], [6.737, 3.186, 5.652], [8.704, 9.18, 17.42], [7.463, 0.131, 9.675], [1.851, 8.677, 5.368], [4.697, 3.566, 19.28], [4.738, 2.285, 23.081], [6.676, 2.671, 16.15], [8.088, 8.696, 19.403], [1.338, 8.737, 19.326], [2.987, 1.137, 23.505], [4.414, 2.36, 17.636], [6.908, 10.251, 16.239], [2.985, 10.202, 21.978], [6.49, 10.201, 21.976], [7.748, 4.913, 14.098], [4.737, 3.538, 21.499], [5.033, 8.817, 11.952], [6.49, 8.828, 23.446], [9.988, 8.827, 23.457], [8.248, 8.79, 21.494], [6.587, 8.271, 17.603], [2.985, 6.389, 23.506], [6.538, 9.999, 19.865], [4.738, 0.813, 21.69], [9.985, 4.947, 21.982], [8.237, 6.066, 21.686], [6.488, 1.136, 23.504], [0.805, 7.075, 18.321], [8.292, 2.859, 19.465], [4.737, 7.536, 23.078], [2.734, 5.985, 17.925], [1.229, 8.79, 21.494], [8.24, 3.54, 21.497], [8.569, 6.792, 19.066], [2.902, 2.242, 19.634], [6.61, 4.677, 19.764], [1.236, 0.817, 21.689], [2.984, 4.949, 21.984], [4.736, 6.063, 21.691], [1.214, 3.393, 19.434], [4.653, 10.298, 17.844], [6.489, 3.578, 23.452], [2.941, 6.384, 16.036], [8.239, 0.816, 21.686], [8.769, 3.804, 17.819], [9.966, 9.542, 19.788], [1.236, 3.538, 21.502], [2.983, 8.829, 23.446], [6.487, 6.388, 23.504], [8.239, 2.283, 23.079], [6.487, 4.95, 21.981], [6.197, 1.255, 17.457], [4.738, 8.788, 21.494], [6.304, 2.275, 19.319], [6.191, 7.43, 19.823], [6.568, 6.157, 18.348], [9.751, 2.974, 15.431], [10.302, 1.968, 19.195], [3.248, 7.683, 18.87], [8.239, 7.536, 23.077], [5.57, 6.4, 14.593], [9.983, 3.575, 23.456], [9.811, 5.654, 18.008], [3.01, 0.892, 18.185], [1.234, 7.536, 23.078], [2.923, 4.8, 19.804], [9.984, 6.384, 23.506], [9.988, 10.198, 21.979], [9.987, 1.132, 23.507], [1.235, 6.064, 21.69], [4.856, 8.887, 19.357], [10.013, 4.625, 19.859], [1.378, 10.07, 17.866], [8.028, 3.975, 15.879], [2.987, 3.578, 23.457], [1.236, 2.283, 23.084], [4.747, 5.244, 18.004], [0.211, 3.938, 15.446], [7.209, 6.792, 12.486], [3.64, 7.262, 14.314], [8.109, 1.156, 18.293], [2.556, 1.537, 14.756], [1.181, 4.594, 17.83], [1.183, 7.674, 13.898], [1.961, 2.403, 15.649], [9.759, 6.594, 13.93], [3.016, 10.006, 19.87], [7.381, 9.215, 16.93], [0.492, 8.84, 14.186], [1.513, 3.631, 15.193], [9.934, 0.652, 17.314], [10.246, 5.27, 15.67], [1.783, 2.013, 16.931], [9.207, 4.242, 11.134], [7.874, 5.812, 16.808], [6.768, 8.138, 10.998]]}, "run_times": ["melt and quench of 2 cells with the learned potential PET-MAD, 64 runs (164 atoms): 2,165 to 8,249 s each on 4 vCPUs (AMD EPYC, Intel Xeon).", "r²SCAN relaxation, 128 runs (164 atoms): 113 to 926 s each on 16 vCPUs (AMD EPYC, Intel Xeon).", "HSE06 single point, 4 runs (164 atoms): 850 to 1,168 s each on 16 vCPUs (Intel Xeon)."]}